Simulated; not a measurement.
{"formula": "Sr2CaPd2Pt7", "space_group": "R-3m", "property": "orbital make-up of the electronic states", "method": {"name": "r²SCAN, with Löwdin's projections of the states", "program": "our DFT code", "known_error": "In our tests on 61 crystals, our DFT code and VASP agreed within 0.05 eV on a centre and 1 point on a share nine times in ten, but another choice of orbitals often changes a share by 10 to 60% of itself, and typically moves a centre by 0.1 eV, or by 0.3 for an early metal's d and 0.7 for a metal's p."}, "notes": ["Our DFT code projects the states on free atoms' orbitals, made orthogonal by Löwdin's method, and our own script averages over energy, so counts and shares are approximate.", "A shell's centre is the mean energy of the middle 80% of its filled states, over all its element's atoms, and its marks are the means around their 10% and 90% points. Its count includes its share of the bonds, so a formally empty shell has one too.", "Energies are from the Fermi level, and states are counted down to −12 eV. A shell may have gaps between its marks, so its centre is a mean and needn't be a level. Weight in a distant band can pull a mark far out, and the centre too.", "Densities of states are of both spins, and are converged to about 5%, except beside narrow peaks and in dips. Those at the Fermi level are averaged over about 0.1 eV, so beside a steep edge they take in its tail.", "The rest of the states lies in shells that aren't named, such as most elements' outer s, or in no orbital, as between the atoms. Most metals' empty p shells aren't projected on, so their neighbours' counts and shares take in part of that weight.", "The empty d shells of Sr and Ca are projected on for the shares, and not for the counts.", "The d shells of Sr and Ca are wide enough to take in part of the neighbours' states, so their weight at the Fermi level can be too high.", "These states are calculated without spin–orbit coupling, which would split Pt 5d."], "values": {"filled_shells": {"Pd 4d": {"electrons_per_atom": 9.4, "centre_eV": -2.6, "lower_mark_eV": -4.7, "upper_mark_eV": -1.0}, "Pt 5d": {"electrons_per_atom": 9.1, "centre_eV": -3.19, "lower_mark_eV": -5.2, "upper_mark_eV": -1.2}}, "states_at_the_fermi_level_per_eV_per_atom": 0.56, "mean_states_per_eV_per_atom_in_ranges_from_the_fermi_level": {"−1.5 to 0 eV": 0.92, "−0.3 to 0 eV": 0.45, "0 to 0.3 eV": 0.59, "0 to 1.5 eV": 0.4}, "shares_at_the_fermi_level_percent": {"Pt 5d": 65, "Pd 4d": 16, "Sr 4d": 3, "Ca 3d": 2, "the rest": 14}, "states_at_the_fermi_level_per_eV_per_atom_of_its_element": {"Sr 4d": 0.12, "Ca 3d": 0.11, "Pd 4d": 0.54, "Pt 5d": 0.62}}, "structure": {"cell": {"a": 5.424, "c": 26.785}, "sites": [["Sr", "6c", 0, 0, 0.1407], ["Ca", "3a", 0, 0, 0], ["Pd", "6c", 0, 0, 0.332], ["Pt", "3b", 0, 0, 0.5], ["Pt", "18h", 0.1658, 0.8342, 0.2502]], "relaxed_in": "r²SCAN", "starting_structure": "a calculated one from the Open Quantum Materials Database"}, "ground_state": {"method": "r²SCAN", "program": "our DFT code", "energy_above_hull_meV_per_atom": 40, "magnetic_order": "none"}, "notes_on_the_results": {"notes": ["Within 1.5 eV of the Fermi level the density of states, per eV and atom and averaged over about 0.1 eV, is highest (1.90) at −1.45 eV. Within 1.5 eV of the Fermi level it is lowest (0.24) at +1.05 eV."]}, "run_times": {"this_property": ["Our DFT code, r²SCAN single point with density of states, 2 runs (12 atoms, 8×8×8 k-mesh, 14×14×14 k-mesh for the density of states): 66 to 72 s each on 16 vCPUs (Intel Xeon).", "Of these, the runs added for the analysis of the shells (methods run: r²SCAN) used 18 vCPU-minutes.", "Of these, the runs added for the analysis of the Fermi level (methods run: r²SCAN) used 19 vCPU-minutes.", "A calculation may also rest on runs that weren't added for it."]}}